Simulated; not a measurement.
{"formula": "NpFe4P12", "space_group": "Im-3", "property": "orbital make-up of the electronic states", "method": {"name": "r²SCAN, with Löwdin's projections of the states", "program": "our DFT code", "known_error": "In our tests on 61 crystals, our DFT code and VASP agreed within 0.05 eV on a centre and 1 point on a share nine times in ten, but another choice of orbitals often changes a share by 10 to 60% of itself, and typically moves a centre by 0.1 eV, or by 0.3 for an early metal's d and 0.7 for a metal's p."}, "notes": ["Our DFT code projects the states on free atoms' orbitals, made orthogonal by Löwdin's method, and our own script averages over energy, so counts and shares are approximate.", "A shell's centre is the mean energy of the middle 80% of its filled states, over all its element's atoms, and its marks are the means around their 10% and 90% points. Its count includes its share of the bonds, so a formally empty shell has one too.", "Energies are from the valence-band top, and states are counted down to −12 eV, or −17 for Np 6d and P 3p. A shell may have gaps between its marks, so its centre is a mean and needn't be a level. Weight in a distant band can pull a mark far out, and the centre too.", "In reality the 5f states of Np are much changed by spin–orbit coupling and by correlation, which are left out, so their figures are only a rough guide.", "The shares of the highest filled and the lowest empty state are means over any states that are degenerate with them. Those within 0.3 eV can differ, since a flatter band nearby can outweigh that state.", "The rest of the states lies in shells that aren't named, such as most elements' outer s, or in no orbital, as between the atoms. Most metals' empty p shells aren't projected on, so their neighbours' counts and shares take in part of that weight.", "The d shell of Np is wide enough to take in part of the neighbours' states, so its weight in the filled states can be too high.", "The remaining notes are on the crystal's structure and ground state.", "A partly filled 5f shell has several states in r²SCAN, and a calculation can end in one that is up to 0.1 eV per atom above the lowest, with another gap and another ranking of the magnetic orders.", "The ground state's moments on neptunium are the spins alone, without the orbital moments that spin–orbit coupling brings. The real moments on neptunium, and their order, may be quite different, or they may vanish.", "r²SCAN can choose the wrong magnetic order, or give one to a crystal that really has none."], "caution": "The crystal's structure or ground state is in some doubt; see the notes after the results.", "structure": {"cell": {"a": 7.743}, "sites": [["Np", "2a", 0, 0, 0], ["Fe", "8c", 0.25, 0.25, 0.25], ["P", "24g", 0, 0.151, 0.35]], "relaxed_in": "r²SCAN", "starting_structure": "a calculated one from the Materials Project"}, "values": {"filled_shells": {"Np 6d": {"electrons_per_atom": 2.7, "centre_eV": -5.46, "lower_mark_eV": null, "upper_mark_eV": -1.4}, "Np 5f": {"electrons_per_atom": 4.2, "centre_eV": -1.29, "lower_mark_eV": -2.9, "upper_mark_eV": -0.8}, "Fe 3d": {"electrons_per_atom": 7.1, "centre_eV": -1.92, "lower_mark_eV": -4.7, "upper_mark_eV": -0.8}, "P 3p": {"electrons_per_atom": 3.4, "centre_eV": -4.33, "lower_mark_eV": -9.5, "upper_mark_eV": -1.4}}, "shares_within_0.3_eV_of_the_valence_band_top_percent": {"Fe 3d": 46, "P 3p": 30, "Np 5f": 17, "Np 6d": 1, "the rest": 6}, "shares_within_0.3_eV_of_the_conduction_band_bottom_percent": {"Np 5f": 69, "Fe 3d": 14, "P 3p": 12, "Np 6d": 1, "the rest": 4}, "shares_of_the_highest_filled_state_percent": {"Fe 3d": 83, "P 3p": 13, "the rest": 4}, "shares_of_the_lowest_empty_state_percent": {"Np 5f": 69, "P 3p": 13, "Fe 3d": 12, "the rest": 5}, "other_spins_edge_below_the_valence_band_top_eV": 0.07, "other_spins_edge_above_the_conduction_band_bottom_eV": 0.65, "top_and_bottom_have_opposite_spins": false}, "ground_state": {"method": "r²SCAN", "program": "our DFT code", "energy_above_hull_meV_per_atom": 0, "magnetic_order": "ferromagnetic"}, "notes_on_the_results": {"notes": ["Part of Np 6d lies far down, among the s bands, which pull its lower mark down to −12.2 eV, so that isn't given as a value.", "The remaining notes are on the crystal's structure and ground state.", "In r²SCAN, a gap as narrow as this crystal's is often half the real one, or less."]}, "run_times": {"this_property": ["Our DFT code, r²SCAN single point with density of states (17 atoms, 6×6×6 k-mesh, 10×10×10 k-mesh for the density of states, spin-polarised): 29 s on 16 vCPUs (AMD EPYC)."]}}